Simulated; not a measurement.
{"formula": "Cs3Pd2Br7", "space_group": "I4/mmm", "property": "band gap", "method": {"name": "HSE06, without phonons or spin–orbit coupling", "program": "dft", "known_error": "In our one test on a magnet of a 4d or 5d metal HSE06's gap was about 2 eV wider than the measured one, and in 44 magnetic insulators of 3d metals it missed by 0.7 eV on average."}, "notes": ["Whether the gap is direct is judged in the zone of the magnetic cell, which is twice as large as the crystal's primitive cell and folds its bands.", "The remaining notes are on the crystal's structure and ground state.", "r²SCAN+rVV10 can choose the wrong magnetic order, or give one to a crystal that really has none."], "values": {"band_gap_eV": 1.23, "gap_type": "indirect", "least_direct_gap_eV": 1.62, "sizes_of_the_largest_moments_within_atomic_spheres_μB": {"Pd": 0.91}}, "structure": {"cell": {"a": 5.271, "c": 27.795}, "sites": [["Cs", "2a", 0, 0, 0], ["Cs", "4e", 0, 0, 0.182], ["Pd", "4e", 0, 0, 0.4058], ["Br", "2b", 0, 0, 0.5], ["Br", "4e", 0, 0, 0.3114], ["Br", "8g", 0, 0.5, 0.0931]], "relaxed_in": "r²SCAN+rVV10", "starting_structure": "a calculated one from the Alexandria database"}, "ground_state": {"method": "r²SCAN+rVV10", "program": "dft", "energy_above_hull_meV_per_atom": 2, "band_gap_eV": 0.32, "magnetic_order": "antiferromagnetic"}, "run_times": {"this_property": ["HSE06 single point with band energies (24 atoms, 15 k-points, bands at 10 k-points, spin-polarised): 79 s on 32 vCPUs (Intel Xeon)."]}}